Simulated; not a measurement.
{"formula": "VN", "space_group": "Fm-3m", "property": "sound speeds, the Debye temperature, and rough estimates of the thermal conductivity", "method": {"name": "Christoffel's equation for sound, starting from the crystal as relaxed in rev-vdW-DF2", "program": "VASP 6.6.1", "run_in": "rev-vdW-DF2", "by_quantity": ["Debye temperature, longitudinal speed of sound, transverse speed of sound: rev-vdW-DF2, from the elastic constants"], "in_general": "The elastic constants, from strained cells in the ground state's own method, give the speeds and the Debye temperature. Cahill's model gives the conductivity of a glass, and Slack's formula a rough one for the crystal, with no scattering calculated and the anharmonicity guessed from Poisson's ratio. In our test on 51 measured crystals, with r²SCAN's elastic constants, Slack's was typically off by a factor of 2.6, either way. The ground state's own program gives the stresses. Our own scripts fit the elastic constants to them, and apply the published formulas."}, "structure": {"cell": {"a": 4.099}, "sites": [["V", "4a", 0, 0, 0], ["N", "4b", 0.5, 0.5, 0.5]], "relaxed_in": "rev-vdW-DF2", "starting_structure": "a measured one from the Crystallography Open Database"}, "values": {"longitudinal_sound_speed_of_a_polycrystal_in_km/s": 9.34, "shear_sound_speed_of_a_polycrystal_in_km/s": 5.1, "Debye_mean_of_the_sound_speeds_in_km/s": 5.64, "highest_sound_speed_in_any_direction_in_km/s": 10.17, "lowest_sound_speed_in_any_direction_in_km/s": 4.49, "acoustic_impedance_of_a_polycrystal_in_MRayl": 58.5, "Debye_temperature_from_the_elastic_constants_in_K": 819, "least_lattice_thermal_conductivity_at_300_K_by_Cahill's_model_in_W/(m_K)": 1.69, "lattice_thermal_conductivity_at_300_K_by_Slack's_formula_in_W/(m_K)": null}, "notes_on_the_results": {"notes": ["Sound, from the elastic constants by VASP's rev-vdW-DF2: in a polycrystal 9.34 km/s lengthwise and 5.10 in shear, from a bulk modulus of 329 GPa, a shear modulus of 163 GPa and a density of 6.26 g/cm³. Its acoustic impedance is 58.5 MRayl.", "The three waves' speeds in km/s are 10.17, 4.49 and 4.49 along a. Over all directions they range from 4.49 to 10.17.", "Debye temperature: 819 K, from a mean speed of 5.64 km/s, which is over the single crystal's directions and weights the slowest waves most.", "Cahill's model gives 1.69 W/(m K) at 300 K for the conductivity that its lattice would have as a glass, which is roughly the least that it could have.", "In rev-vdW-DF2 it is a metal, whose electrons carry and scatter heat, so Slack's estimate is left out."]}, "run_times": {"this_calculation": ["The learned potential PET-OMat, finite-difference Hessian to precondition DFT's relaxation, 2 runs (2 atoms): 1 s each on 4 vCPUs (AMD EPYC).", "VASP, rev-vdW-DF2 relaxation in a fixed cell for the elastic constants, 2 runs (2 atoms, 28×28×28 k-mesh, 1 step): 1.7 to 2.1 min each on 16 vCPUs.", "Together these used 60 vCPU-minutes."]}}